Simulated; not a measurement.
{"formula": "RhTe", "space_group": "P6_3/mmc", "property": "surface energy and work function", "of": {"face": "(0 0 0 1)", "termination": "half a plane of Te, with Rh at 1.43 Å beneath it as cut"}, "method": {"name": "r²SCAN on a slab", "program": "dft"}, "notes": ["The cut leaves half of one plane on each side, and a face that ends in a whole plane can have very different values.", "The cut breaks 21.4 Rh–Te (2.72 Å) and 7.1 Rh–Rh (2.85 Å) bonds per nm², for the two new faces together.", "The slab is bare and stoichiometric. A learned potential (PET-OMat) chose its cut and starting positions, from which r²SCAN relaxed it.", "The values leave out spin–orbit coupling.", "The remaining notes are on the crystal's structure and ground state.", "A real form can lie above another if it is made at high pressure or temperature. DFT can also misrank two forms, as r²SCAN puts rutile above anatase, and hcp Co above bcc."], "caution": "Some of these results are doubtful; see the notes after them.", "structure": {"cell": {"a": 4.021, "c": 5.708}, "sites": [["Rh", "2a", 0, 0, 0], ["Te", "2c", "1/3", "2/3", 0.25]], "relaxed_in": "r²SCAN", "starting_structure": "a measured one from the Crystallography Open Database", "slab": {"atoms": 24, "thickness_A": 17.1, "surface_cell": {"a": 4.02, "b": 6.96, "gamma": 90.0}}}, "values": {"surface_energy_J_per_m2": null, "work_function_eV": null}, "ground_state": {"method": "r²SCAN", "program": "dft", "energy_above_hull_meV_per_atom": 54, "magnetic_order": "none"}, "notes_on_the_results": {"notes": ["More than 3.5 Å below the face, neighbouring atoms move 0.8 Å against each other as the slab relaxes, so it may no longer be a piece of this crystal. So its figures are unreliable, and none is given as a value.", "The remaining notes are on the crystal's structure and ground state.", "The crystal lies 54 meV per atom above another structure of this formula, one built by analogy with a form of Rh₂SnTe, in space group P2_1/c."], "on_the_method": {"known_error": "None applies, since it gives no value."}}, "run_times": {"this_property": ["The learned potential PET-OMat, first guess at the structure, which DFT may not use (4 atoms): 8 s on 4 vCPUs (Intel Xeon).", "The learned potential PET-OMat, screening and relaxations of candidate slabs, 3 runs (at most 112 atoms): from 21 s (1 face) to 2.3 min (13 faces) on 16 vCPUs, summing to 3.0 min.", "r²SCAN relaxation in a fixed cell, 3 runs (cell with vacuum): from 17 s (16 atoms, 63 k-points, 4 steps) to 2.0 min (24 atoms, 54 k-points, 8 steps) on 16 vCPUs (AMD EPYC), summing to 3.1 min.", "r²SCAN single point, 4 runs: from 17 s (8 atoms, 1,344 k-points) to 91 s (24 atoms, 112 k-points, cell with vacuum) on 16 vCPUs (AMD EPYC), summing to 3.4 min.", "r²SCAN single point, 2 runs: 38 s (4 atoms, 2,660 k-points) and 2.3 min (8 atoms, 1,540 k-points) on 4 vCPUs (AMD EPYC).", "Together these used 2.7 vCPU-hours.", "These runs were for 3 cuts of its faces together."]}}